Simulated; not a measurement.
{"series": "on TiN(111), with a full layer of NH in the places of the next N: M(C₅H₅)(NMe₂)₃ binds at N–H and loses NMe₂ as HNMe₂", "what_changes": "the central atom M", "about": "These values are gathered from the members' own records, and the series may have further members that aren't given here. A pair of members is compared in the methods that have both. The methods disagree on it if two put it in opposite orders, each by more than any stated margin, and it's otherwise too close to tell if one is within that margin. Signs are counted likewise. A percentage is null where the mean size is within the margin. Agreement between methods doesn't show that they're right.", "quantities": [{"quantity": "the barrier from the lowest earlier minimum on the surface to the saddle, in eV", "methods_and_checks": ["Plane-wave PAW DFT on slabs in the DFT code, with no zero-point terms. A learned potential proposed the structures, r²SCAN+rVV10 converged them, and any other method is a single point on those. This sort of step missed our check against measurements. Against 4 measured apparent activation energies, of silanes with silica's OH and of water with Al–CH₃, with zero-point terms added, r²SCAN+rVV10 was off by 0.27 eV on average (31% of their mean size), and too low in 2. On the same structures the error was 0.26 eV (30%) in HSE06-D3(BJ), 0.28 eV (33%) in rev-vdW-DF2, 0.48 eV (56%) in RPBE. Of 5 differences over 0.3 eV between those cases, r²SCAN+rVV10 had the right sign in 3, and was off by 0.45 eV (55%) on average. One reference was measured in supercritical CO₂, and one is our slope through two measured rates. No barrier of a metal precursor, or on a nitride, was checked. As a rough test of energies, one molecule's ligand exchanges in r²SCAN+rVV10 released this share of a whole cycle's measured heat, which includes the film's condensation: 72% for Al₂O₃. RPBE has no dispersion term, so can put a state that dispersion binds, as it does a large adsorbed molecule, far too high. The methods' agreement is therefore also counted without it."], "members": [{"member": "Ti", "note": "Its own record lists a doubt. Its largest rise ends at a product far above its lowest.", "r²SCAN+rVV10": 1.52, "rev-vdW-DF2": 1.65, "RPBE": 2.19}, {"member": "Zr", "note": "Its own record lists a doubt.", "r²SCAN+rVV10": 1.47, "rev-vdW-DF2": 1.59, "RPBE": 2.71}], "agreement": {"margin": 0.03, "all methods but RPBE": {"on_each_member's_sign": {"agree": 2, "disagree": 0}, "on_each_pair's_order": {"agree": 1, "disagree": 0}}, "all methods": {"on_each_member's_sign": {"agree": 2, "disagree": 0}, "on_each_pair's_order": {"agree": 0, "disagree": 1}}, "rev-vdW-DF2 against r²SCAN+rVV10": {"on_each_member's_sign": {"agree": 2, "disagree": 0}, "on_each_pair's_order": {"agree": 1, "disagree": 0}, "mean_difference": 0.125, "mean_absolute_difference_as_percent_of_the_mean_size": 8.4, "mean_absolute_difference_in_changes_between_members_as_percent_of_their_mean_size": 20.0}, "RPBE against r²SCAN+rVV10": {"on_each_member's_sign": {"agree": 2, "disagree": 0}, "on_each_pair's_order": {"agree": 0, "disagree": 1}, "mean_difference": 0.955, "mean_absolute_difference_as_percent_of_the_mean_size": 63.9, "mean_absolute_difference_in_changes_between_members_as_percent_of_their_mean_size": 1140.0}}}, {"quantity": "the largest rise on the whole way from the reactants to the products, any desorption included, in eV", "methods_and_checks": ["Plane-wave PAW DFT on slabs in the DFT code, with no zero-point terms. A learned potential proposed the structures, r²SCAN+rVV10 converged them, and any other method is a single point on those. This sort of step missed our check against measurements. Against 4 measured apparent activation energies, of silanes with silica's OH and of water with Al–CH₃, with zero-point terms added, r²SCAN+rVV10 was off by 0.27 eV on average (31% of their mean size), and too low in 2. On the same structures the error was 0.26 eV (30%) in HSE06-D3(BJ), 0.28 eV (33%) in rev-vdW-DF2, 0.48 eV (56%) in RPBE. Of 5 differences over 0.3 eV between those cases, r²SCAN+rVV10 had the right sign in 3, and was off by 0.45 eV (55%) on average. One reference was measured in supercritical CO₂, and one is our slope through two measured rates. No barrier of a metal precursor, or on a nitride, was checked. As a rough test of energies, one molecule's ligand exchanges in r²SCAN+rVV10 released this share of a whole cycle's measured heat, which includes the film's condensation: 72% for Al₂O₃. RPBE has no dispersion term, so can put a state that dispersion binds, as it does a large adsorbed molecule, far too high. The methods' agreement is therefore also counted without it."], "members": [{"member": "Ti", "note": "Its own record lists a doubt. Its largest rise ends at a product far above its lowest.", "r²SCAN+rVV10": 1.75, "rev-vdW-DF2": 1.69, "RPBE": 2.96}, {"member": "Zr", "note": "Its own record lists a doubt.", "r²SCAN+rVV10": 1.47, "rev-vdW-DF2": 1.59, "RPBE": 3.41}], "agreement": {"margin": 0.03, "all methods but RPBE": {"on_each_member's_sign": {"agree": 2, "disagree": 0}, "on_each_pair's_order": {"agree": 1, "disagree": 0}}, "all methods": {"on_each_member's_sign": {"agree": 2, "disagree": 0}, "on_each_pair's_order": {"agree": 0, "disagree": 1}}, "rev-vdW-DF2 against r²SCAN+rVV10": {"on_each_member's_sign": {"agree": 2, "disagree": 0}, "on_each_pair's_order": {"agree": 1, "disagree": 0}, "mean_difference": 0.03, "mean_absolute_difference_as_percent_of_the_mean_size": 5.6, "mean_absolute_difference_in_changes_between_members_as_percent_of_their_mean_size": 64.3}, "RPBE against r²SCAN+rVV10": {"on_each_member's_sign": {"agree": 2, "disagree": 0}, "on_each_pair's_order": {"agree": 0, "disagree": 1}, "mean_difference": 1.58, "mean_absolute_difference_as_percent_of_the_mean_size": 97.8, "mean_absolute_difference_in_changes_between_members_as_percent_of_their_mean_size": 260.7}}}, {"quantity": "the saddle's energy from the gas, in eV", "methods_and_checks": ["Plane-wave PAW DFT on slabs in the DFT code, with no zero-point terms. A learned potential proposed the structures, r²SCAN+rVV10 converged them, and any other method is a single point on those. This sort of step missed our check against measurements. Against 4 measured apparent activation energies, of silanes with silica's OH and of water with Al–CH₃, with zero-point terms added, r²SCAN+rVV10 was off by 0.27 eV on average (31% of their mean size), and too low in 2. On the same structures the error was 0.26 eV (30%) in HSE06-D3(BJ), 0.28 eV (33%) in rev-vdW-DF2, 0.48 eV (56%) in RPBE. Of 5 differences over 0.3 eV between those cases, r²SCAN+rVV10 had the right sign in 3, and was off by 0.45 eV (55%) on average. One reference was measured in supercritical CO₂, and one is our slope through two measured rates. No barrier of a metal precursor, or on a nitride, was checked. As a rough test of energies, one molecule's ligand exchanges in r²SCAN+rVV10 released this share of a whole cycle's measured heat, which includes the film's condensation: 72% for Al₂O₃. RPBE has no dispersion term, so can put a state that dispersion binds, as it does a large adsorbed molecule, far too high. The methods' agreement is therefore also counted without it."], "members": [{"member": "Ti", "note": "Its own record lists a doubt. Its largest rise ends at a product far above its lowest.", "r²SCAN+rVV10": 0.59, "rev-vdW-DF2": 0.89, "RPBE": 2.89}, {"member": "Zr", "note": "Its own record lists a doubt.", "r²SCAN+rVV10": 0.51, "rev-vdW-DF2": 0.78, "RPBE": 3.41}], "agreement": {"margin": 0.03, "all methods but RPBE": {"on_each_member's_sign": {"agree": 2, "disagree": 0}, "on_each_pair's_order": {"agree": 1, "disagree": 0}}, "all methods": {"on_each_member's_sign": {"agree": 2, "disagree": 0}, "on_each_pair's_order": {"agree": 0, "disagree": 1}}, "rev-vdW-DF2 against r²SCAN+rVV10": {"on_each_member's_sign": {"agree": 2, "disagree": 0}, "on_each_pair's_order": {"agree": 1, "disagree": 0}, "mean_difference": 0.285, "mean_absolute_difference_as_percent_of_the_mean_size": 51.8, "mean_absolute_difference_in_changes_between_members_as_percent_of_their_mean_size": 37.5}, "RPBE against r²SCAN+rVV10": {"on_each_member's_sign": {"agree": 2, "disagree": 0}, "on_each_pair's_order": {"agree": 0, "disagree": 1}, "mean_difference": 2.6, "mean_absolute_difference_as_percent_of_the_mean_size": 472.7, "mean_absolute_difference_in_changes_between_members_as_percent_of_their_mean_size": 750.0}}}, {"quantity": "the adsorption energy, in eV", "methods_and_checks": ["Plane-wave PAW DFT on slabs in the DFT code, with no zero-point terms. A learned potential proposed the structures, r²SCAN+rVV10 converged them, and any other method is a single point on those. This sort of step missed our check against measurements. Against 4 measured apparent activation energies, of silanes with silica's OH and of water with Al–CH₃, with zero-point terms added, r²SCAN+rVV10 was off by 0.27 eV on average (31% of their mean size), and too low in 2. On the same structures the error was 0.26 eV (30%) in HSE06-D3(BJ), 0.28 eV (33%) in rev-vdW-DF2, 0.48 eV (56%) in RPBE. Of 5 differences over 0.3 eV between those cases, r²SCAN+rVV10 had the right sign in 3, and was off by 0.45 eV (55%) on average. One reference was measured in supercritical CO₂, and one is our slope through two measured rates. No barrier of a metal precursor, or on a nitride, was checked. As a rough test of energies, one molecule's ligand exchanges in r²SCAN+rVV10 released this share of a whole cycle's measured heat, which includes the film's condensation: 72% for Al₂O₃. RPBE has no dispersion term, so can put a state that dispersion binds, as it does a large adsorbed molecule, far too high. The methods' agreement is therefore also counted without it."], "members": [{"member": "Ti", "note": "Its own record lists a doubt. Its largest rise ends at a product far above its lowest.", "r²SCAN+rVV10": -0.93, "rev-vdW-DF2": -0.76, "RPBE": 0.71}, {"member": "Zr", "note": "Its own record lists a doubt.", "r²SCAN+rVV10": -0.96, "rev-vdW-DF2": -0.81, "RPBE": 0.7}], "agreement": {"margin": 0.03, "all methods but RPBE": {"on_each_member's_sign": {"agree": 2, "disagree": 0}, "on_each_pair's_order": {"agree": 0, "disagree": 0, "too_close_to_tell": 1}}, "all methods": {"on_each_member's_sign": {"agree": 0, "disagree": 2}, "on_each_pair's_order": {"agree": 0, "disagree": 0, "too_close_to_tell": 1}}, "rev-vdW-DF2 against r²SCAN+rVV10": {"on_each_member's_sign": {"agree": 2, "disagree": 0}, "on_each_pair's_order": {"agree": 0, "disagree": 0, "too_close_to_tell": 1}, "mean_difference": 0.16, "mean_absolute_difference_as_percent_of_the_mean_size": 16.9, "mean_absolute_difference_in_changes_between_members_as_percent_of_their_mean_size": null}, "RPBE against r²SCAN+rVV10": {"on_each_member's_sign": {"agree": 0, "disagree": 2}, "on_each_pair's_order": {"agree": 0, "disagree": 0, "too_close_to_tell": 1}, "mean_difference": 1.65, "mean_absolute_difference_as_percent_of_the_mean_size": 174.6, "mean_absolute_difference_in_changes_between_members_as_percent_of_their_mean_size": null}}}, {"quantity": "the reaction energy, in eV", "methods_and_checks": ["Plane-wave PAW DFT on slabs in the DFT code, with no zero-point terms. A learned potential proposed the structures, r²SCAN+rVV10 converged them, and any other method is a single point on those. This sort of step missed our check against measurements. Against 4 measured apparent activation energies, of silanes with silica's OH and of water with Al–CH₃, with zero-point terms added, r²SCAN+rVV10 was off by 0.27 eV on average (31% of their mean size), and too low in 2. On the same structures the error was 0.26 eV (30%) in HSE06-D3(BJ), 0.28 eV (33%) in rev-vdW-DF2, 0.48 eV (56%) in RPBE. Of 5 differences over 0.3 eV between those cases, r²SCAN+rVV10 had the right sign in 3, and was off by 0.45 eV (55%) on average. One reference was measured in supercritical CO₂, and one is our slope through two measured rates. No barrier of a metal precursor, or on a nitride, was checked. As a rough test of energies, one molecule's ligand exchanges in r²SCAN+rVV10 released this share of a whole cycle's measured heat, which includes the film's condensation: 72% for Al₂O₃. RPBE has no dispersion term, so can put a state that dispersion binds, as it does a large adsorbed molecule, far too high. The methods' agreement is therefore also counted without it."], "members": [{"member": "Ti", "note": "Its own record lists a doubt. Its largest rise ends at a product far above its lowest.", "r²SCAN+rVV10": 0.11, "rev-vdW-DF2": 0.3, "RPBE": 1.82}, {"member": "Zr", "note": "Its own record lists a doubt.", "r²SCAN+rVV10": -0.57, "rev-vdW-DF2": -0.36, "RPBE": 1.21}], "agreement": {"margin": 0.03, "all methods but RPBE": {"on_each_member's_sign": {"agree": 2, "disagree": 0}, "on_each_pair's_order": {"agree": 1, "disagree": 0}}, "all methods": {"on_each_member's_sign": {"agree": 1, "disagree": 1}, "on_each_pair's_order": {"agree": 1, "disagree": 0}}, "rev-vdW-DF2 against r²SCAN+rVV10": {"on_each_member's_sign": {"agree": 2, "disagree": 0}, "on_each_pair's_order": {"agree": 1, "disagree": 0}, "mean_difference": 0.2, "mean_absolute_difference_as_percent_of_the_mean_size": 58.8, "mean_absolute_difference_in_changes_between_members_as_percent_of_their_mean_size": 2.9}, "RPBE against r²SCAN+rVV10": {"on_each_member's_sign": {"agree": 1, "disagree": 1}, "on_each_pair's_order": {"agree": 1, "disagree": 0}, "mean_difference": 1.74, "mean_absolute_difference_as_percent_of_the_mean_size": 513.2, "mean_absolute_difference_in_changes_between_members_as_percent_of_their_mean_size": 10.3}}}]}